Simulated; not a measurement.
{"formula": "MoO3", "space_group": "R3c", "property": "piezoelectric response", "method": {"name": "r²SCAN, from the Berry phases and stresses of strained cells, the Born charges and the vibrations at Γ, at 0 K", "program": "dft", "known_error": "In our tests of r²SCAN on three crystals like wurtzite, d₃₃ was 2 to 20% from the measured one, and a soft crystal's coefficients, or those whose electrons' and atoms' parts largely cancel, can be much further off."}, "notes": ["The coefficients are the independent ones of one domain, in Voigt's notation, with x along a and y in the plane of a and b. e is for a held strain, and d for a free crystal.", "The remaining notes are on the crystal's structure and ground state.", "The gap in r²SCAN is typically 20 to 30% too narrow, by our tests."], "caution": "The crystal's structure or ground state is in some doubt; see the notes after the results.", "values": {"largest_longitudinal_e_C_per_m2": 4.22, "largest_longitudinal_d_pC_per_N": 175, "largest_shear_d_pC_per_N": 362, "size_of_hydrostatic_d_pC_per_N": 11.4, "largest_longitudinal_g_mV_m_per_N": 179, "largest_thickness_coupling_k2_percent": 65.4, "largest_shear_thickness_coupling_k2_percent": 77.7, "largest_clamped_film_e31f_C_per_m2": 6.9, "largest_harvesting_figure_GPa": 77.8, "e_C_per_m2": {"e15": -3.02, "e22": -2.59, "e31": -0.27, "e33": -1.23}, "d_pC_per_N": {"d15": -326, "d22": -78.7, "d31": -2.0, "d33": -7.5}, "elastic_constants_GPa": {"C11": 69.1, "C12": -11.6, "C13": 21.6, "C33": 153, "C44": 14.9, "C14": 11.5}}, "structure": {"cell": {"a": 5.266, "c": 13.459}, "sites": [["Mo", "6a", 0, 0, 0], ["O", "18b", 0.0002, 0.4286, 0.2747]], "relaxed_in": "r²SCAN", "starting_structure": "a calculated one from the Alexandria database"}, "ground_state": {"method": "r²SCAN", "program": "dft", "energy_above_hull_meV_per_atom": 14, "magnetic_order": "none"}, "notes_on_the_results": {"notes": ["The longitudinal e is largest in size along (x, y, z) = (0.00, 0.89, 0.45), at −4.22 C/m². Of that, +0.05 comes from the electrons with the atoms held, and −4.27 from the atoms' shifts, to which the vibration at 690 cm⁻¹ (92% O, by kinetic energy) gives −2.28.", "A plate's most nearly longitudinal thickness vibration has a coupling k² of up to 65.4%, with the plate's normal along (x, y, z) = (0.00, 0.92, 0.38). Along it, the static permittivity with the cell held is 22.5, and the stiffness against stretching is 52 GPa. A shear thickness vibration's k² is up to 77.6%, with the normal along a. Its motion is along (x, y, z) = (0.00, 0.80, −0.60), with an e of 3.88 C/m² in size and a stiffness at zero field of 20.1 GPa. The static permittivity along that normal is 24.6.", "In a film that its substrate holds in the plane, the transverse coefficient e₃₁,f, which is the charge on its faces for a stretch in the plane, is up to 6.90 C/m² in size, with the film's normal along (x, y, z) = (0.96, 0.00, 0.28). With that normal, e₃₁,f is +6.90 C/m² for a stretch along (x, y, z) = (−0.28, −0.08, 0.96), against +1.16 for one across that. Of the +6.90, −0.05 comes from the electrons with the atoms held, and +6.95 from the atoms' shifts, to which the vibration at 690 cm⁻¹ (92% O, by kinetic energy) gives +4.11. The harvesting figure e₃₁,f²/ε is up to 77.8 GPa, with the normal along (x, y, z) = (0.00, −0.81, 0.59), where e₃₁,f is 4.76 C/m² in size and the film's relative permittivity is 32.8.", "In size, the largest longitudinal d is 175 pC/N, along (x, y, z) = (0.00, 0.87, 0.48). The largest voltage coefficient g of a plate with electrodes on its faces, which is d over the free crystal's permittivity, both along its normal, is 179 mV m/N, along (x, y, z) = (0.00, 0.55, 0.83). The largest shear coefficient of any cut is 362 pC/N in size, with the field along a, and the shear in a plane that contains the field. The hydrostatic coefficient, which is the polarisation that an equal pressure on all sides gives, is 11.4 pC/N in size. For a field along the polar axis, in whichever sense gives the larger result, the least of the three principal strain coefficients is 1.8 pC/N, so the crystal swells in every direction.", "The remaining notes are on the crystal's structure and ground state.", "The crystal's relaxation began in space group Cc with 8 atoms in the primitive cell, and ended within 0.03 Å of the higher symmetry of space group R3c.", "The crystal lies 14 meV per atom above another structure of this formula, one from the Materials Project in space group P2_1/c."]}, "run_times": {"this_property": ["r²SCAN DFPT Γ-point phonons, permittivity and Born charges with their ground state (8 atoms, 5×5×5 k-mesh, further k-points of its own for the field's response): 17 s on 16 vCPUs (AMD EPYC).", "r²SCAN DFPT Γ-point phonons with their ground state (8 atoms, 8×8×8 k-mesh): 28 s on 16 vCPUs (AMD EPYC).", "r²SCAN single point with Berry-phase polarisation, 9 runs (8 atoms, 5×5×5 k-mesh): 20 to 34 s each on 4 vCPUs (AMD EPYC), summing to 3.5 min.", "Together these used 26 vCPU-minutes."]}}